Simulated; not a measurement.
{"formula": "Ti6Mn5Pt", "space_group": "Immm", "property": "magnetic moments under pressure", "method": {"name": "r²SCAN, from cells of slightly less and more volume with the shape and atoms relaxed, at 0 K", "program": "dft", "known_error": "In our tests of r²SCAN on three strongly magnetic metals, the net moment's fall with pressure was within 12% of the measured one in two of them, but three times too small in YFe₂, and in 29 crystals whose d ln m/d ln V was 1 or more, another meta-GGA found no magnetic order in half, and typically differed by a factor of two in the rest."}, "notes": ["The values leave out spin–orbit coupling.", "The remaining notes are on the crystal's structure and ground state.", "r²SCAN can give a metal moments that are too large, or that the real one lacks, and can choose the wrong order."], "caution": "Some of these results are doubtful; see the notes after them.", "structure": {"cell": {"a": 4.298, "b": 6.046, "c": 12.695}, "sites": [["Ti", "4g", 0, 0.2391, 0], ["Ti", "8l", 0, 0.2561, 0.3289], ["Mn", "2b", 0, 0.5, 0.5], ["Mn", "4i", 0, 0, 0.1663], ["Mn", "4j", 0.5, 0, 0.3326], ["Pt", "2c", 0.5, 0.5, 0]], "relaxed_in": "r²SCAN", "starting_structure": "a guess, made by putting other elements into another crystal's structure, and relaxing or resizing it with learned potentials"}, "values": {"log_moment_slope_with_log_volume": null, "hydrostatic_bulk_modulus_GPa": null}, "ground_state": {"method": "r²SCAN", "program": "dft", "energy_above_hull_meV_per_atom": 0, "magnetic_order": "ferrimagnetic", "kind_of_order_is_decided_in_this_method": false}, "notes_on_the_results": {"notes": ["Under pressure the cell's shape doesn't follow smoothly, so the numbers that follow may be far off, and don't count as results. With 2% less and more volume (steps of 0.02 in ln V), and the shape and atoms relaxed, in the same magnetic order, the pressure changes by +2.97 and −1.75 GPa, which is a bulk modulus of 118 GPa. Each 1% of volume changes a by 0.30%, b by 0.25% and c by 0.44%. The integral of the spin density's size, which is 1.06 μB per atom, changes by −11.93% when squeezed and by +18.42% when stretched, so d ln m/d ln V is 7.59. The net moment changes by −0.155 and +0.441 μB per formula unit.", "Its elastic constants didn't settle whether the structure is mechanically stable, and these results are for it with its symmetry kept.", "The remaining notes are on the crystal's structure and ground state.", "The magnetic order is undecided, since the lowest states are too close to rank with confidence."]}, "run_times": {"this_property": ["r²SCAN relaxation in a fixed cell, 8 runs (12 atoms, 540 k-points, spin-polarised): from 30 s (3 steps) to 2.5 min (6 steps) on 16 vCPUs, summing to 9.9 min."]}}